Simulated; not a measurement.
{"formula": "Cd8Te7Se", "space_group": "F-43m", "property": "Pockels effect", "method": {"name": "r²SCAN perturbation theory for χ⁽²⁾, the Raman tensors and the Born charges, and r²SCAN+rVV10 finite displacements for the vibrations at Γ, in a clamped cell at 0 K and at low optical frequency", "program": "The DFT code, with our own scripts for combining those by Veithen, Gonze and Ghosez's formula", "known_error": "In our tests on three crystals whose gaps in r²SCAN are under 1.5 eV, CdSe's r was 0.9 times the measured one, GaAs's 1.4 times, and CuCl's had the wrong sign."}, "notes": ["r is in Voigt's notation, with x, y and z along a, b and c. Symmetry gives the entries that aren't listed, and all change sign in the inverted crystal.", "Each largest value is over all polarisations of the light and directions of the field. The field's sense, which isn't given, is the one that makes r positive, and its parts' signs follow that.", "A field E changes the refractive index n by −n³rE/2.", "A direction in square brackets is a lattice vector's.", "The values leave out spin–orbit coupling.", "The remaining notes are on the crystal's structure and ground state.", "Without spin–orbit coupling, a narrow gap in r²SCAN+rVV10 of a compound of Sb, Te, Hg or Tl can be too wide as well as too narrow.", "With spin–orbit coupling a gap in r²SCAN+rVV10 is usually too narrow, so it needn't be nearer the real one than the gap without."], "caution": "The crystal's structure or ground state is in some doubt; see the notes after the results.", "values": {"largest_r_pm_per_V": 6.21, "largest_n3r_pm_per_V": 126, "largest_n3r_over_the_permittivity_along_the_field_pm_per_V": 12.0, "of_the_largest_r": {"light_polarised": "along [111]", "field": "along [111]", "electrons_part_pm_per_V": 5.48, "ions_part_pm_per_V": 0.73, "clamped_permittivity_along_the_field": 10.5, "vibrations_that_give_most": [{"frequency_cm-1": 141, "part_pm_per_V": 0.48, "kinetic_energy": "53% on Te and 47% on Cd"}, {"frequency_cm-1": 162, "part_pm_per_V": 0.13, "kinetic_energy": "72% on Se and 25% on Cd"}, {"frequency_cm-1": 148, "part_pm_per_V": 0.08, "kinetic_energy": "54% on Te and 46% on Cd"}]}, "r_pm_per_V": {"r41": 5.38}, "electrons_parts_pm_per_V": {"r41": 4.75}, "ions_parts_pm_per_V": {"r41": 0.63}, "refractive_index": 2.725}, "structure": {"cell": {"a": 12.931}, "sites": [["Cd", "16e", 0.1254, 0.1254, 0.1254], ["Cd", "16e", 0.6201, 0.6201, 0.6201], ["Te", "4a", 0, 0, 0], ["Te", "24g", 0.5011, 0.25, 0.25], ["Se", "4b", 0.5, 0.5, 0.5]], "relaxed_in": "r²SCAN+rVV10", "starting_structure": "an ordered model of a disordered alloy, made by putting other elements into a structure from the Materials Project or the Crystallography Open Database and relaxing it with the learned potential PET-OMat"}, "ground_state": {"method": "r²SCAN+rVV10", "program": "dft", "energy_above_hull_meV_per_atom": 7, "magnetic_order": "none"}, "notes_on_the_results": {"notes": ["The electrons' response keeps r²SCAN's own gap, which is about 1.0 eV on its k-mesh, though a mesh can miss the band edges. The cell is clamped, as above its acoustic resonances, so the part that a piezoelectric strain adds is left out.", "The product n³r is largest for about the same light and field as r.", "The ratio of n³r to the clamped permittivity along the field is largest for about the same light and field as r.", "The remaining notes are on the crystal's structure and ground state.", "The ground state's band edges weren't searched for again with spin–orbit coupling, so its gap with that may be too wide."]}, "run_times": {"this_property": ["r²SCAN DFPT Raman tensors and χ⁽²⁾ with their ground state (16 atoms, 3×3×3 k-mesh, 6×6×6 k-mesh for the density and further k-points of its own for the field's response): 16 min on 16 vCPUs (AMD EPYC).", "r²SCAN+rVV10 finite-difference Γ-point phonons with their ground state (16 atoms, 4×4×4 k-mesh): 2.1 min on 16 vCPUs (AMD EPYC).", "r²SCAN DFPT permittivity and Born charges with their ground state (16 atoms, 4×4×4 k-mesh, 6×6×6 k-mesh for the density and further k-points of its own for the field's response): 2.7 min on 16 vCPUs (AMD EPYC).", "Together these used 5.4 vCPU-hours."]}}